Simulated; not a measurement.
{"formula": "In3AsP2", "space_group": "Cc", "property": "surface energy and band edges", "of": {"face": "(1 0 1)", "terminations": ["In3AsP2, with In3AsP2 at 2.10 Å beneath it as cut", "In3AsP2, with In3AsP2 at 2.10 Å beneath it as cut"]}, "method": {"name": "r²SCAN+rVV10 on a slab, with HSE06 for the band edges that are marked so", "program": "dft", "known_error": "In our tests on ten faces, ionisation energies were on average 0.4 eV off in HSE06 and 0.8 in r²SCAN, and up to 1.1 and 1.7 too low (MgO), and seven faces' affinities 0.3 and 0.4 eV off on average, and up to 0.9 and 1.2; the surface energy is untested."}, "notes": ["The cut breaks 5.3 In–P (2.55 to 2.56 Å) and 2.7 In–As (2.62 Å) bonds per nm², for the two new faces together.", "The slab's two sides end in the same planes, but their atoms may lie differently, so its energy and stress are their means, and any pair of numbers has one for each.", "The slab is bare and stoichiometric. A learned potential (PET-OMat) chose its cut and starting positions, from which r²SCAN+rVV10 relaxed it, with its middle held. A reconstruction may have been missed."], "caution": "The crystal's structure or ground state is in some doubt; see the notes after the results.", "structure": {"cell": {"a": 7.286, "b": 12.624, "c": 7.284, "beta": 109.45}, "sites": [["In", "4a", 0, 0.083, 0], ["In", "4a", 0.0097, 0.2459, 0.5008], ["In", "4a", 0.0118, 0.4124, 0.0086], ["As", "4a", 0.3821, 0.0842, 0.1275], ["P", "4a", 0.3819, 0.2517, 0.6285], ["P", "4a", 0.3825, 0.417, 0.1282]], "relaxed_in": "r²SCAN+rVV10", "starting_structure": "a calculated one from the Alexandria database", "slab": {"atoms": 96, "thickness_A": 16.8, "surface_cell": {"a": 11.89, "b": 12.62, "gamma": 90.0}}}, "values": {"mean_surface_energy_J_per_m2": 0.79, "ionisation_energy_eV": [5.29, 5.29], "electron_affinity_eV": [4.55, 4.55], "ionisation_energy_hse06_eV": [5.44, 5.45], "electron_affinity_hse06_eV": [4.37, 4.38], "mean_tensile_surface_stress_averaged_over_directions_N_per_m": 0.5, "outer_atoms_move_out_from_slab_middle_A": [{"In": -0.44, "As": 0.31, "P": 0.22}, {"In": -0.44, "As": 0.31, "P": 0.22}]}, "ground_state": {"method": "r²SCAN+rVV10", "program": "dft", "energy_above_hull_meV_per_atom": 2, "magnetic_order": "none"}, "notes_on_the_results": {"notes": ["The remaining notes are on the crystal's structure and ground state.", "At its size, the gap in r²SCAN+rVV10 is typically 20 to 40% too narrow, by our tests, and can be under half the real one."]}, "run_times": {"this_property": ["The learned potential PET-OMat, first guess at the structure, which DFT may not use (12 atoms): 8 s on 4 vCPUs (AMD EPYC).", "The learned potential PET-OMat, screening and relaxations of candidate slabs, 5 runs (at most 128 atoms): from 47 s (1 face) to 4.8 min (15 faces) on 16 vCPUs (AMD EPYC), summing to 9.2 min.", "r²SCAN+rVV10 relaxation in a fixed cell, 4 runs (cell with vacuum): from 29 s (24 atoms, 16 k-points, 4 steps) to 2.8 min (96 atoms, 4 k-points, 4 steps) on 16 vCPUs (AMD EPYC), summing to 5.5 min.", "r²SCAN+rVV10 single point, 25 runs: from 16 s (12 atoms, 112 k-points) to 4.2 min (72 atoms, 32 k-points, cell with vacuum) on 16 vCPUs (AMD EPYC), summing to 33 min.", "r²SCAN+rVV10 single point, 4 runs: from 19 s (12 atoms, 80 k-points) to 83 s (24 atoms, 9 k-points, cell with vacuum) on 4 vCPUs, summing to 2.8 min.", "r²SCAN+rVV10 single point with band energies, 2 runs (cell with vacuum): 64 s (36 atoms, 16 k-points, bands at 20 k-points) and 3.7 min (96 atoms, 9 k-points, bands at 12 k-points) on 16 vCPUs (AMD EPYC).", "r²SCAN+rVV10 single point with band energies, 2 runs (12 atoms, bands at 1 k-point): 16 s (4×4×4 k-mesh) and 18 s (60 k-points) on 4 vCPUs (AMD EPYC).", "HSE06 single point (12 atoms, 60 k-points): 45 s on 16 vCPUs (AMD EPYC).", "HSE06 single point (24 atoms, 9 k-points, cell with vacuum): 5.5 min on 16 vCPUs (AMD EPYC).", "HSE06 single point (60 atoms, 4 k-points, cell with vacuum): 36 min on 32 vCPUs (AMD EPYC).", "Together these used 35 vCPU-hours.", "These runs were for 8 cuts of its faces together."]}}